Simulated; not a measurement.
{"property": "capture of carriers at a defect's level", "host": "4H-SiC", "formula": "SiC", "space_group": "P6_3mc", "defect": "Si on a site of C next to an interstitial N", "symbol": "Si_C–N_i", "level": "(+3/+2)", "lies_on": "the hexagonal site of C", "method": "Every value is calculated by DFT, and not measured, in our plane-wave PAW DFT code. Each is under its method's name: the screened hybrid HSE06; DD-r²SCAN, which is r²SCAN with a share of 1/ε∞ = 0.151 of unscreened exact exchange; the middle-range hybrid HISS; or plain r²SCAN, whose gap is too narrow. The cell has 160 sites, on r²SCAN's lattice, with a shifted 2×2×2 k-mesh and smooth cutoffs centred on 480 eV (HSE06 and HISS) and 510 eV (DD-r²SCAN and r²SCAN). Each charge's start came from a search of many sites, shapes and spins in r²SCAN and HSE06, on an earlier build, or from further HSE06 relaxations that bettered it. HSE06 relaxed those starts. To find two states that a downhill path joins, one charge's structure is then given the other charge and relaxed. Each method relaxed both states at those spins, and followed each along the line through the minima, with closed shells kept unpolarised. Lower electronic states were searched for at both minima's structures, and not at the other points. The points take a looser SCF tolerance than the default, which moved a test's energy by under 0.2 meV. Where the carrier leaves its orbital on the defect, the difference of the two curves is extended as a straight line. Levels have Kumagai and Oba's correction (Phys. Rev. B 89, 195205), and count from that method's own band edges. The ions beyond the cell are added, as a second vibration that a point charge displaces, to the relaxation energies, Huang–Rhys factors, light, barriers and cross-sections. Cross-sections follow Alkauskas, Yan and Van de Walle (Phys. Rev. B 90, 075202), on each method's anharmonic curves. All take HSE06's electron–phonon coupling with the bands within 26 meV of the edge, uncorrected for the cell's charge, and a point charge's Sommerfeld factor at HSE06's harmonic mean mass. That analysis is by our own code. There is no spin–orbit coupling, dispersion term, vibrational entropy or narrowing of the gap by vibrations.", "lab_check": {"result": "This kind missed most of the marks that were set before it was compared with measurements. Only its levels passed. The figures are HSE06's, mostly for Si, Ge and GaN, and no gate oxide or silicon nitride was checked.", "levels": "Passed in HSE06 and DD-r²SCAN, and missed in the other two. 55 of 57 were found, and missed by 0.13 eV on average (10% of the gap), and by up to 0.67. DD-r²SCAN's missed by 0.13, HISS's by 0.18 and r²SCAN's by 0.28. Differences within a host missed by 0.14 eV, which is 90% of their mean size, though those over 0.2 eV had the right sign in 93% of pairs. The only three in oxides (Ga₂O₃ and ZnO) were all about 0.4 eV too shallow (34 to 71% of their depth). HSE06's gaps of GaN and AlN are 8% too narrow, and the other hybrids' 5 to 16% too wide. Oxides' gaps may be further off.", "relaxation_energies": "Missed. 20 were too large by 0.17 eV on average (53% of the measured mean), as an offset and not a factor, and the other hybrids' were larger still. In GaN about 0.07 eV of that comes from how the measured ones are defined. Changes within a host were good to 28%, and those over 0.1 eV had the right sign in 96% of pairs. Ten phonon energies were 37% too low, largely as they leave out the ions beyond the cell.", "light": "Missed. All 16 energies were too low, by 0.45 eV on average (17%; DD-r²SCAN's missed by 12% and HISS's by 11%) and by up to 1.3 in ZnO, though changes over 0.2 eV within a host all had the right sign. Ten widths in GaN were within 11% on average, but their order was unreliable.", "cross_sections": "Missed badly. 30 of 44 got a value. The 16 that release under three times their relaxation energy were off by a median factor of 10, and by up to 10⁵. The other 14 were off by a median factor of about 6,000, and by up to 10¹⁰ or more, nearly all too low, as were all 7 at attractive centres.", "barriers": "Missed. The cross-sections' own had a value for only 11, which missed by 0.02 eV on average, or as much as their size. Of the 16 classical barriers on the curves, 8 were under 0.1 eV, and the rest were 0.12 to 2.3 eV. So a high barrier or a small cross-section here doesn't show that the real capture is slow."}, "known_error": "A random sample, of 69 levels of 25 defects, was repeated in HSE06 in a cell about twice as large, at one k-point. In gaps over 2 eV the levels moved by 0.3% of the gap on average, the relaxation energies by 1.5% of their mean and the barriers by 5% of theirs. In narrower gaps those were 1.3%, 7% and 27%, the last mostly in a few cases. Cross-sections typically moved under twofold, but at worst by over 10⁵ (in Ge). By the later, fuller set of those repeats, about one in nine distances between the minima, and one in seven Huang–Rhys factors, moved by 10% or more. Searching 26 crossings in all coordinates changed their barriers by about 20% of their mean, and lowered 5 by over 0.1 eV. In a small cell, VASP's HSE06 repeated 172 sums of the two relaxation energies to 0.3% of their mean in the wider gaps, and to 0.5% in the narrower. In one more it ended in another electronic state, and was 55% higher. A barrier that rests on an extended curve is rough. Searching 61 defects again, with three times the random moves, found a lower state at 7 of their 183 stable charges (4%).", "definitions": "Q is the mass-weighted distance along the straight line from the higher charge's minimum (x = 0) to the lower's (x = 1). A charge's relaxation energy is its energy at the other's structure above its own minimum. Its phonon energy is from the cell's curvature along Q about that minimum, and its Huang–Rhys factor counts the phonons in its relaxation. A barrier on the curves is the least classical energy at which the two states meet, with the carrier at its band's edge. Tunnelling or a crossing off the line can make a real activation energy far lower, and a repulsive centre's field adds to it. Marcus's is (released − λ)²/4λ, for the mean relaxation energy λ, where the two are within twofold. A capture is inverted if it releases more than the final charge's relaxation energy. Light's energies are vertical ones, between the level and that band's edge. They're given where they lie in the gap and both charges keep the carrier on the defect, and don't show that it glows. A width is at half height, for a Gaussian. It takes one vibration along the line for all those in the cell, and so is narrower than they would give wherever soft and stiff ones both take part. A cross-section is for direct capture by many phonons alone, into one final structure, and is the coefficient over √(3kT/m), with the density-of-states mass. It leaves out capture through excited or hydrogen-like states, other vibrations, Auger capture and light, so a real one can be far larger. The carrier is taken to be in its band, though many oxides trap holes by themselves. A host's atom between the sites, with an empty site beside it, has sometimes just swung aside by about 1 Å, with its bonds whole. A small v is a vacancy.", "notes_with_values_in_HSE06_unless_they_name_another_method": ["Some of these results are doubtful; see the notes after them."], "band_gap_eV": {"HSE06": 3.14, "DD-r²SCAN": 3.5, "HISS": 3.68, "r²SCAN": 2.61}, "level_above_valence_band_eV": {"HSE06": 1.38, "DD-r²SCAN": 1.44, "HISS": 1.67, "r²SCAN": 0.91}, "distance_between_the_minima_u½Å": {"HSE06": 4.3, "DD-r²SCAN": 4.28, "HISS": 4.31, "r²SCAN": 4.32}, "longest_move_of_an_atom_Å": {"HSE06": 0.64, "DD-r²SCAN": 0.63, "HISS": 0.64, "r²SCAN": 0.64}, "part_of_each_relaxation_energy_from_ions_beyond_the_cell_eV": 0.09, "states": [{"charge": 3, "net_spin_μB": 0, "structure_in_HSE06": "One N lies 0.49 Å from a 4-fold site of C, with 4 Si at 1.78 to 1.90 Å. One Si lies between the sites, with 1 N at 1.78 Å, 2 C at 1.89 Å and 6 Si at 2.21 to 2.51 Å. Those two atoms are 1.78 Å apart.", "relaxation_energy_eV": {"HSE06": 1.37, "DD-r²SCAN": 1.34, "HISS": 1.57, "r²SCAN": 1.19}, "phonon_energy_meV": {"HSE06": 50, "DD-r²SCAN": 50, "HISS": 51, "r²SCAN": 49}, "Huang_Rhys_factor": {"HSE06": 26.0, "DD-r²SCAN": 26.0, "HISS": 30.0, "r²SCAN": 23.0}}, {"charge": 2, "net_spin_μB": 1, "structure_in_HSE06": "One N lies 0.72 Å from a 4-fold site of C, with 3 Si at 1.69 to 1.72 Å. One Si lies between the sites, with 1 N at 1.69 Å, 2 C at 1.99 to 2.17 Å and 4 Si at 2.21 to 2.64 Å. Those two atoms are 1.69 Å apart.", "relaxation_energy_eV": {"HSE06": 0.71, "DD-r²SCAN": 0.79, "HISS": 0.87, "r²SCAN": 0.71}, "phonon_energy_meV": {"HSE06": 32, "DD-r²SCAN": 32, "HISS": 33, "r²SCAN": 31}, "Huang_Rhys_factor": {"HSE06": 20.0, "DD-r²SCAN": 23.0, "HISS": 24.0, "r²SCAN": 21.0}}], "electron_capture": {"reaction": "Si_C–N_i(+3) + e⁻ → Si_C–N_i(+2)", "centre": "attractive", "energy_released_eV": {"HSE06": 1.76, "DD-r²SCAN": 2.06, "HISS": 2.01, "r²SCAN": 1.7}, "barrier_rests_on_an_extended_curve_in": "DD-r²SCAN, HISS and r²SCAN", "barrier_on_the_curves_eV": {"HSE06": "not found, as the level stops moving", "DD-r²SCAN": "0.2 to over 2.5, by where the extension begins", "HISS": "0.1 to 2.3, by where the extension begins", "r²SCAN": "0.1 to 1.7, by where the extension begins"}, "Marcus's_barrier_eV": {"HSE06": 0.13, "DD-r²SCAN": 0.23, "HISS": 0.13, "r²SCAN": 0.15}, "emitted_light_eV": {"HSE06": 1.05, "DD-r²SCAN": 1.27, "HISS": 1.14, "r²SCAN": 1.0}, "absorbed_light_that_frees_the_carrier_eV": {"HSE06": 3.13, "DD-r²SCAN": 3.41, "HISS": 3.58}, "no_cross_section": "The curves give none."}, "hole_capture": {"reaction": "Si_C–N_i(+2) + h⁺ → Si_C–N_i(+3)", "centre": "repulsive", "energy_released_eV": {"HSE06": 1.38, "DD-r²SCAN": 1.44, "HISS": 1.67, "r²SCAN": 0.91}, "barrier_on_the_curves_eV": {"HSE06": 0.0, "DD-r²SCAN": 0.01, "HISS": 0.01, "r²SCAN": 0.06}, "Marcus's_barrier_eV": {"HSE06": 0.03, "DD-r²SCAN": 0.03, "HISS": 0.04, "r²SCAN": 0.0}, "emitted_light_eV": {"DD-r²SCAN": 0.1, "HISS": 0.11}, "absorbed_light_that_frees_the_carrier_eV": {"HSE06": 2.09, "DD-r²SCAN": 2.23, "HISS": 2.54, "r²SCAN": 1.61}, "no_cross_section": "No usable electron–phonon coupling was obtained."}, "agreement_between_methods": {"the_level_lies": {"in the gap's lower half": "HSE06, DD-r²SCAN, HISS and r²SCAN"}, "the_electron's_capture_is": {"inverted": "HSE06, DD-r²SCAN, HISS and r²SCAN"}, "the_hole's_capture_is": {"inverted": "HSE06, DD-r²SCAN and HISS", "not inverted": "r²SCAN"}, "range_of_λ_among_the_hybrids_as_percent_of_its_mean": 16}, "atoms_in_HSE06": {"orbital_that_takes_the_carrier": "By Löwdin's projections at x = 0.5 and one k-point, which can make like atoms differ, it has 28% on Si4 (mostly p), 15% on N1 (mostly p), 12% on Si1 (mostly p) and 5% on C1 (mostly p), and 6% on the half of the atoms that is furthest from the defect.", "bonds_and_near_distances_that_change_most_Å_from_+3_to_+2": ["Si4–N1 1.901 → 2.843", "C1–Si1 1.893 → 2.167", "Si6–Si1 2.484 → 2.734", "Si7–Si1 2.489 → 2.716", "Si3–N1 1.898 → 1.710", "Si2–N1 1.868 → 1.720"], "columns": "atom | place at x = 0, in Å from the defect's middle | move to x = 1, in Å | moments at x = 0 and 1, in μB", "nearest_atoms": ["N1 | 0.00 -0.71 0.54 | 0.56 -0.28 -0.11 | 0.00 0.16", "Si1 | 0.00 0.71 -0.54 | -0.07 -0.31 0.25 | 0.00 0.16", "Si2 | 0.00 -2.57 0.75 | 0.10 -0.05 0.01 | 0.00 0.01", "C1 | -1.46 1.77 0.03 | -0.11 0.17 -0.01 | 0.00 0.09", "C2 | 1.46 1.77 0.03 | -0.06 -0.07 0.00 | 0.00 0.01", "Si3 | 1.70 0.03 0.93 | 0.18 -0.06 -0.01 | 0.00 0.01", "Si4 | -1.71 0.03 0.93 | -0.24 0.23 -0.06 | 0.00 0.23", "Si5 | 0.00 -0.64 -2.29 | -0.05 -0.02 0.07 | 0.00 0.01", "Si6 | 1.61 1.91 -2.00 | -0.07 -0.03 0.08 | 0.00 0.01", "Si7 | -1.61 1.91 -2.01 | 0.02 0.01 0.06 | 0.00 0.02"]}, "curves_in_HSE06": {"columns": "x | Q in u½Å | the cell's energy in eV above its own minimum, of Si_C–N_i(+3) | of Si_C–N_i(+2). Brackets mark a point that the curve leaves out, as one charge's electrons are changing their state there or before it, and a dash one that wasn't obtained.", "points": ["-0.48 | -2.05 | 2.674 | 3.232", "-0.38 | -1.65 | 1.460 | 2.041", "-0.28 | -1.20 | 0.632 | 1.236", "-0.21 | -0.89 | 0.301 | 0.918", "0.00 | 0.00 | 0.000 | 0.619", "0.17 | 0.72 | 0.105 | 0.637", "0.33 | 1.43 | 0.328 | 0.593", "0.50 | 2.15 | 0.583 | 0.422", "0.67 | 2.87 | 0.831 | 0.214", "0.83 | 3.58 | 1.056 | 0.058", "1.00 | 4.30 | 1.278 | 0.000", "1.26 | 5.43 | 1.741 | 0.166", "1.49 | 6.42 | 2.379 | 0.622", "1.72 | 7.41 | 3.308 | 1.411", "1.97 | 8.45 | 4.597 | 2.596"]}, "host_crystal": {"primitive_cell_Å": ["3.0779 0.0000 0.0000", "-1.5390 2.6655 0.0000", "0.0000 0.0000 10.0772"], "supercell_matrix": [[0, 4, 0], [2, -1, -1], [-5, -2, 0]], "nearest_image_Å": 12.3, "means_over_directions_in_r²SCAN": {"optical_permittivity": 6.64, "static_permittivity": 10.0, "mean_longitudinal_optical_phonon_meV": 121}, "masses_of_one_band_and_valley_in_HSE06": {"electron": {"density_of_states": 0.35, "harmonic_mean": 0.34}, "hole": {"density_of_states": 1.6, "harmonic_mean": 0.68}}}, "notes_on_the_results": {"notes_with_values_in_HSE06_unless_they_name_another_method": ["The search for starts, in HSE06 or r²SCAN, met a state well under its own lowest Si_C–N_i(+3), at this charge or another, in which the host had rearranged further or another defect had formed. That state wasn't taken as a start.", "In Si_C–N_i(+3) an atom has taken another's site.", "Si_C–N_i(+2) is never the lowest charge (a negative U), by at least 0.02 eV: +3 and +1 are equal at 0.93 eV from the valence band's edge.", "When the search's Si_C–N_i(+3), which is 0.43 eV above the lowest, was given an electron, it relaxed to a state 0.12 eV above the lowest Si_C–N_i(+2), which lies on the hexagonal site of C.", "In HSE06 the level stops moving along the line before it reaches the conduction band. An excited state, which an extended curve may follow, or other motions could still take it there, so this doesn't show that electrons are captured slowly.", "In HSE06 the carrier moves to other atoms on the way to the conduction band, and the curves follow it. Its first orbital might still reach the band.", "In HSE06, DD-r²SCAN, HISS and r²SCAN an atom moves by over 0.6 Å, so one straight vibration describes the change only roughly.", "In DD-r²SCAN, HISS and r²SCAN the range of the electron's barrier includes an extension from a point at which two orbitals seem to mix, which tends to be too high.", "In DD-r²SCAN, HISS and r²SCAN the carrier changes its orbital on the defect between the minima. The curves keep to one orbital, so barriers beyond that change are less sure."]}, "run_times": ["HSE06 relaxation and search for lower electronic states in our DFT code, 4 runs (161 atoms): 28 to 35 s each on one H100.", "HSE06 in our DFT code: both charges' relaxations, the points of both curves, and the searches for lower electronic states (161 atoms): 232 s on one H100.", "HSE06 relaxation of the perfect supercell, and band edges in the primitive cell, in our DFT code (160 atoms): 14 s on one H200.", "HSE06 electron–phonon couplings with the band edges in our DFT code (161 atoms): 134 s on one H100.", "DD-r²SCAN in our DFT code: both charges' relaxations, the points of both curves, and the searches for lower electronic states (161 atoms): 389 s on one H100.", "DD-r²SCAN relaxation of the perfect supercell, and band edges in the primitive cell, in our DFT code (160 atoms): 15 s on one H200.", "HISS in our DFT code: both charges' relaxations, the points of both curves, and the searches for lower electronic states (161 atoms): 275 s on one H100.", "HISS relaxation of the perfect supercell, and band edges in the primitive cell, in our DFT code (160 atoms): 38 s on one H200.", "r²SCAN in our DFT code: both charges' relaxations, the points of both curves, and the searches for lower electronic states (161 atoms): 1,447 s on 32 vCPUs (Intel Xeon 6975P-C).", "r²SCAN relaxation of the perfect supercell, and band edges in the primitive cell, in our DFT code (160 atoms): 17 s on 32 vCPUs (AMD EPYC)."]}